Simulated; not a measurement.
{"formula": "TaO", "space_group": "Pm-3m", "property": "orbital make-up of the electronic states", "method": {"name": "r²SCAN, with Löwdin's projections of the states", "program": "our DFT code", "known_error": "In our tests on 61 crystals, our DFT code and VASP agreed within 0.05 eV on a centre and 1 point on a share nine times in ten, but another choice of orbitals often changes a share by 10 to 60% of itself, and typically moves a centre by 0.1 eV, or by 0.3 for an early metal's d and 0.7 for a metal's p."}, "notes": ["Our DFT code projects the states on free atoms' orbitals, made orthogonal by Löwdin's method, and our own script averages over energy, so counts and shares are approximate.", "A shell's centre is the mean energy of the middle 80% of its filled states, over all its element's atoms, and its marks are the means around their 10% and 90% points. Its count includes its share of the bonds, so a formally empty shell has one too.", "What a shell has below the lowest energy that is counted, as in the 2s bands of N, O and F, is left out, so its count can be short.", "Energies are from the Fermi level, and states are counted down to −12 eV. A shell may have gaps between its marks, so its centre is a mean and needn't be a level. Weight in a distant band can pull a mark far out, and the centre too.", "Densities of states are of both spins, and are converged to about 5%, except beside narrow peaks and in dips. Those at the Fermi level are averaged over about 0.1 eV, so beside a steep edge they take in its tail.", "The rest of the states lies in shells that aren't named, such as most elements' outer s, or in no orbital, as between the atoms. Most metals' empty p shells aren't projected on, so their neighbours' counts and shares take in part of that weight.", "These states are calculated without spin–orbit coupling, which would split Ta 5d."], "values": {"filled_shells": {"Ta 5d": {"electrons_per_atom": 3.4, "centre_eV": -3.92, "lower_mark_eV": -9.0, "upper_mark_eV": -1.0}, "O 2p": {"electrons_per_atom": 4.9, "centre_eV": -7.69, "lower_mark_eV": -9.5, "upper_mark_eV": -5.6}}, "states_at_the_fermi_level_per_eV_per_atom": 0.27, "mean_states_per_eV_per_atom_in_ranges_from_the_fermi_level": {"−1.5 to 0 eV": 0.21, "−0.3 to 0 eV": 0.26, "0 to 0.3 eV": 0.28, "0 to 1.5 eV": 0.56}, "shares_at_the_fermi_level_percent": {"Ta 5d": 87, "O 2p": 5, "the rest": 8}, "states_at_the_fermi_level_per_eV_per_atom_of_its_element": {"Ta 5d": 0.46, "O 2p": 0.025}}, "structure": {"cell": {"a": 4.208}, "sites": [["Ta", "3c", 0, 0.5, 0.5], ["O", "3d", 0.5, 0, 0]], "relaxed_in": "r²SCAN", "starting_structure": "a calculated one from the Alexandria database"}, "ground_state": {"method": "r²SCAN", "program": "our DFT code", "energy_above_hull_meV_per_atom": 23, "magnetic_order": "none"}, "notes_on_the_results": {"notes": ["Within 1.5 eV of the Fermi level the density of states, per eV and atom and averaged over about 0.1 eV, is highest (0.83) at +1.10 eV. Within 1.5 eV of the Fermi level it is lowest (0.042) at −0.90 eV."]}, "run_times": {"this_property": ["Our DFT code, r²SCAN single point with density of states (6 atoms, 9×9×9 k-mesh, 16×16×16 k-mesh for the density of states): 9 s on 4 vCPUs (AMD EPYC)."]}}